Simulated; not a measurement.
{"material": "amorphous Si₆₃Mg₃₇ oxynitride with 21% N", "family": "silicate, aluminate and oxynitride glasses", "design": {"Al": 0, "Mg": 37, "Sr": 0, "La": 0, "Y": 0, "Sc": 0, "Ta": 0, "Ti": 0, "nitrogen": 21}, "nominal_atomic_percent": {"Si": 25.45, "Mg": 14.95, "O": 47.08, "N": 12.52}, "method": "A learned potential (a NEP fitted to r²SCAN) cooled 16 melts of about 400 atoms from 4041 K at 7 K/ps in LAMMPS. Anions were kept from pairing in the melts, and any percentage of N in the name is of the anions. The densities and neighbours are the potential's, at 300 K, over the 16 that stayed amorphous. The mean coordination counts the anions around a cation, which lie within 2.7 Å of Mg and 2.1 Å of Si, or 0.1 Å more for nitrogen. The neighbours are counted in the same way. The rest are means over small cells, which the potential quenched faster. r²SCAN in the DFT code relaxed the atoms without spin, in a cell whose volume the potential had set, and HSE06 was run on the result. A gap lies between a cell's highest filled and lowest empty levels at Γ, so tail and defect states count. The formation energy is from the elements' crystals and O₂ and N₂ molecules, with no correction. The quench is many orders of magnitude faster than any real melt's, and the glass has no hydrogen or pores, so a deposited film may be denser or lighter. This composition may crystallise, unmix or lose nitrogen when it is really melted.", "check_against_measurements": {"summary": "This method's density was compared with 56 measurements on bulk silicate, aluminate and oxynitride glasses, of which 23 were new after the potential's last refit. It was 4% low on average and 11% low at worst, in the only glass with Ta, and a change between two glasses was off by 3.7% (root mean square). Only one glass had Ti, and every one with nitrogen also had Mg, Sr, Sc, Y or La. The number density is the same quantity over the known mean mass, so it has the same errors. No deposited film was compared, and nor was any gap, formation energy or coordination number.", "properties": {"density": {"bar": "met", "least_change_taken_as_resolved": "8%"}, "number density": {"bar": "met", "least_change_taken_as_resolved": "8%"}}}, "density_g_per_cm3": {"mean": 2.669, "standard_error": 0.01}, "atoms_per_nm3": {"mean": 80.103, "standard_error": 0.285}, "mean_coordination": {"mean": 4.282, "standard_error": 0.007}, "formation_energy_ev_per_atom": {"mean": -2.478, "standard_error": 0.006}, "r2scan_gap_ev": {"mean": 3.451, "standard_error": 0.112}, "hse06_gap_ev": {"mean": 4.396, "standard_error": 0.112}, "each_glass_density_g_per_cm3": [2.606, 2.641, 2.647, 2.664, 2.67, 2.643, 2.712, 2.658, 2.675, 2.641, 2.736, 2.708, 2.708, 2.72, 2.663, 2.617], "neighbours": {"Mg": {"O": {"number": 4.001, "distance_angstrom": 2.097}, "N": {"number": 0.755, "distance_angstrom": 2.205}}, "Si": {"O": {"number": 2.812, "distance_angstrom": 1.645}, "N": {"number": 1.192, "distance_angstrom": 1.718}}}, "small_cells": {"asked": 6, "relaxed": 6, "with_hse06": 6, "whose_relaxation_ended_early": 0, "with_crystalline_order": 0}, "run_times": ["a learned potential's quench at 7 K/ps in LAMMPS, 4 melts to a run, 4 runs (401 atoms): 3,602 to 3,686 s each on 4 vCPUs (Intel Xeon).", "a learned potential's quench of 6 small cells in LAMMPS (79 atoms): 233 s on 4 vCPUs (AMD EPYC).", "r²SCAN relaxation, 6 runs (79 to 82 atoms): 17 to 62 s each on 16 vCPUs (AMD EPYC, Intel Xeon).", "r²SCAN single point, 6 runs (79 to 82 atoms): 5 to 8 s each on 16 vCPUs (AMD EPYC).", "HSE06 single point, 6 runs (79 to 82 atoms): 13 to 15 s each on 16 vCPUs (AMD EPYC)."]}